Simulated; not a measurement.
{"formula": "Mg(NH3)2Cl2", "space_group": "C2/m", "property": "point defect", "of": {"defect": "Cl vacancy"}, "method": {"name": "HSE06 supercell at one k-point, with the atoms held where r²SCAN+rVV10 left them after a search in PBEsol, and corrected for its size", "program": "VASP 6.6.1, with our DFT code for the band gap and the permittivities, and pydefect 0.10.1 for the correction", "known_error": "Seven anion vacancies' levels were 0.5 eV from measured ones on average."}, "notes": ["Charges from +1 to −1 were calculated, in a supercell of 88 atoms whose images lie 10.9 Å apart. There, at one mean-value k-point, away from Γ, VASP relaxed seven defect structures with PBEsol, and then, with r²SCAN+rVV10, the best at each charge that the defect held. A relaxation stops, often at its first step in the second functional, once it is predicted to gain under 4 meV more in the first or 8 meV in the second, and that gain is counted. One that runs out of steps may have up to 50 meV left. The size correction (after Kumagai and Oba) uses a static permittivity of 4.0 to 5.5 by axis.", "The remaining notes are on the crystal's structure and ground state.", "The gap in r²SCAN+rVV10 is typically 20 to 30% too narrow, by our tests."], "caution": "Some of these results are doubtful; see the notes after them.", "values": {"host_band_gap_eV": 6.37, "stable_charges": [1, 0, -1], "transition_levels": [{"charges": "+1/0", "above_valence_band_eV": 4.85, "below_conduction_band_eV": 1.52}, {"charges": "0/-1", "above_valence_band_eV": 5.5, "below_conduction_band_eV": 0.87}]}, "structure": {"cell": {"a": 8.066, "b": 8.049, "c": 3.724, "beta": 90.97}, "sites": [["Mg", "2a", 0, 0, 0], ["N", "4i", 0.2654, 0, 0.0079], ["H", "4i", 0.316, 0, 0.7599], ["H", "8j", 0.1851, 0.3989, 0.8645], ["Cl", "4h", 0, 0.2162, 0.5]], "relaxed_in": "r²SCAN+rVV10", "starting_structure": "a calculated one from the Materials Project"}, "ground_state": {"method": "r²SCAN+rVV10", "program": "our DFT code", "energy_above_hull_meV_per_atom": 0, "magnetic_order": "none"}, "notes_on_the_results": {"notes": ["The perfect crystal gains by a distortion that a defect or a carrier set off in another calculation, so it is probably unstable at 0 K, and these numbers are for the undistorted form.", "VASP then ran HSE06 on three of the defect's structures and on the perfect cell, with the atoms held. Those are the states that were stable in r²SCAN or might become so, and the hybrid hasn't tested any other charge. The valence-band top is the perfect cell's highest level, moved by r²SCAN's step from its k-point to the true top, and the gap of 6.4 eV is HSE06's by our DFT code.", "As the Fermi level rises through the gap, the defect's charge goes from +1 to 0, then −1. (+1/0) lies 4.85 eV above the valence-band top and 1.52 eV below the conduction-band bottom. (0/−1) lies 5.50 eV above the valence-band top and 0.87 eV below the conduction-band bottom.", "Counting from the valence-band top, the study from r²SCAN+rVV10's energies, in the same gap, has (+1/0) at 4.69 eV; (0/−1) at 5.57 eV.", "At a charge of +1, its 4 nearest H (at first 2.48 to 2.90 Å away) move about 0.05 Å outwards, and its 2 nearest Mg (at first 2.55 Å away) move about 0.3 Å outwards. At a charge of 0, with one unpaired electron and 45% of the atoms' spin on two Mg, one Cl and one N, its 4 nearest H (at first 2.48 to 2.90 Å away) move by under 0.05 Å on average, and its 2 nearest Mg (at first 2.55 Å away) move by under 0.05 Å on average. At a charge of −1, its 4 nearest H (at first 2.48 to 2.90 Å away) move by up to 0.4 Å inwards, and its 2 nearest Mg (at first 2.55 Å away) move about 0.75 Å inwards.", "HSE06 often makes so wide a gap too narrow, by a few tenths of an eV or, in the widest, by over 2 eV, so levels may lie further from one edge or both than is given, and one just inside the true gap may be missed.", "The remaining notes are on the crystal's structure and ground state.", "The crystal's relaxation began in space group C2 with 11 atoms in the primitive cell, and ended within 0.03 Å of the higher symmetry of space group C2/m."]}, "run_times": {"this_property": ["Our DFT code, r²SCAN single point, 2 runs (11 atoms): 6 s (72 k-points) and 12 s (320 k-points) on 4 vCPUs (Intel Xeon).", "Our DFT code, r²SCAN single point with band energies, 3 runs (11 atoms): from 7 s (72 k-points, bands at 5 k-points) to 11 s (72 k-points, bands at 151 k-points) on 4 vCPUs (Intel Xeon), summing to 27 s.", "Our DFT code, HSE06 single point (11 atoms, 54 k-points): 15 s on 16 vCPUs (Intel Xeon).", "Our DFT code, r²SCAN DFPT Γ-point phonons, permittivity and Born charges with their ground state (11 atoms, 72 k-points, further k-points of its own for the field's response): 19 s on 16 vCPUs (Intel Xeon).", "pydefect, finite-size charge corrections, 8 runs: 2 to 3 s each on 4 vCPUs, summing to 17 s.", "Its runs, timed or not, include those on the perfect crystal, and the semilocal search for the defect's structures."]}}